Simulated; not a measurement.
{"formula": "Ba3P2O2S6", "space_group": "P-3m1", "property": "quasiparticle band gap", "method": {"name": "G₀W₀ from r²SCAN, without phonons or spin–orbit coupling, but for the values that name the coupling", "program": "dft", "known_error": "In our tests on 25 oxides such as SnO₂, CaO and LaAlO₃, G₀W₀ from r²SCAN missed 12 measured band gaps by 0.4 eV on average, either way, and lay 0.3 above 13 edges of absorption."}, "notes": ["For the gap with spin–orbit coupling, each band edge is moved as the coupling moves it in r²SCAN.", "Excitons absorb light below this gap: by some tens of meV in a covalent semiconductor, by up to several tenths of an eV in an oxide, and by 1 to 4 eV where molecular ions or separate groups, such as NO₂⁻ or VO₄³⁻, hold them.", "The DFT code gives the quasiparticle levels, and our own scripts extrapolate them in plane waves and k-points and interpolate them onto a denser mesh of k-points."], "caution": "Some of these results are doubtful; see the notes after them.", "values": {"band_gap_eV": 3.99, "gap_type": "direct, or nearly so", "valence_top_at": "Γ", "conduction_bottom_at": "Γ", "least_direct_gap_eV": 3.99, "numerical_error_eV": 0.06, "quasiparticle_weight_at_valence_top": 0.79, "quasiparticle_weight_at_conduction_bottom": 0.82, "gap_between_the_same_states_in_r²SCAN_eV": 2.4, "gap_between_the_same_states_with_bare_exchange_eV": 9.3, "band_gap_with_spin_orbit_eV": 3.99, "least_direct_gap_with_spin_orbit_eV": 3.99}, "structure": {"cell": {"a": 6.813, "c": 7.811}, "sites": [["Ba", "1a", 0, 0, 0], ["Ba", "2d", "1/3", "2/3", 0.3386], ["P", "2d", "1/3", "2/3", 0.8087], ["O", "2d", "1/3", "2/3", 0.003], ["S", "6i", 0.1748, 0.8252, 0.7011]], "relaxed_in": "r²SCAN+rVV10", "starting_structure": "a calculated one, made by putting other elements into a structure from the Materials Project or the Crystallography Open Database and relaxing it with the learned potential PET-OMat"}, "ground_state": {"method": "r²SCAN+rVV10", "program": "dft", "energy_above_hull_meV_per_atom": 42, "band_gap_eV": 2.36, "magnetic_order": "none"}, "notes_on_the_results": {"notes": ["G₀W₀ starts from r²SCAN without rVV10, whose gap on this structure is 2.40 eV.", "Other k-points, in another valley or along a flat band, lie so near an edge in energy that whether the gap is direct is too close to tell. Taken at face value, the valence band is 0.04 eV lower at A than at Γ.", "On 18 k-points, with the screening and the empty bands cut off at 100 eV, G₀W₀'s gap is an unconverged 3.78 eV. Extrapolating the mesh, from 8 and 18 points, changes that by +0.02 eV. Extrapolating the basis, by runs with harder PAW files and cutoffs of up to 260 eV on a coarser mesh, and by a remainder that is fitted to higher cutoffs in small cells, changes it by +0.18 eV. The numerical error is about ±0.06 eV, mostly from the basis.", "Spin–orbit coupling changes r²SCAN's gap by under 0.02 eV."]}, "run_times": {"this_property": ["G₀W₀@r²SCAN quasiparticle energies with their ground state, 5 runs (13 atoms): from 20 s (4 k-points, 757 bands, 100 eV screening cutoff) to 1.9 min (18 k-points, 757 bands, 100 eV screening cutoff) on 4 vCPUs (Intel Xeon), summing to 5.2 min.", "G₀W₀@r²SCAN quasiparticle energies with their ground state (13 atoms, 4 k-points, 3,034 bands, 260 eV screening cutoff): 96 s on 16 vCPUs (Intel Xeon).", "r²SCAN+rVV10 single point with band energies (13 atoms, 36 k-points, bands at 4 k-points): 10 s on 4 vCPUs (Intel Xeon).", "r²SCAN single point, 2 runs (13 atoms): 11 s (36 k-points) and 25 s (144 k-points) on 4 vCPUs (AMD EPYC).", "r²SCAN single point with band energies, 2 runs (13 atoms, 36 k-points): 10 s (bands at 3 k-points) and 26 s (bands at 39 k-points) on 4 vCPUs (AMD EPYC).", "r²SCAN+SOC single point with band energies (13 atoms, 36 k-points, with a search for the band edges over many further k-points): 9 s on 16 vCPUs (AMD EPYC).", "Together these used 54 vCPU-minutes."]}}